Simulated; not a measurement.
{"formula": "HoTaO4", "space_group": "P2/c", "property": "relaxed structure and formation energy", "method": {"name": "r²SCAN", "program": "our DFT code", "known_error": "On compounds of trivalent lanthanides with 4f in the core in our tests, it missed measured volumes by 1.5% and five formation enthalpies by 0.1 eV per atom on average. Its competing phases and elements may have used one too. Put on one zero, their energies agreed within 0.13 meV per atom in nine of ten, but about one magnetic run in fifty ended in another state."}, "notes": ["A learned potential took the relaxation's first steps, and DFT finished it. No distortion of lower symmetry was looked for, except any that an order of spins or orbitals brings, so the crystal may be unstable against one.", "The values with spin–orbit coupling rest on a further run, with no atom moved. All the others leave it out. In our tests on six compounds, our DFT code and VASP differed by 0.01 eV per atom on average in the coupling's effect on the formation energy.", "The hull is built from a list of measured and predicted phases of these elements, in the same method. Most of those were relaxed by a learned potential and then loosely by DFT, which in a few left the potential's cell as it was.", "A label such as O1 counts that element's sites, in the structure's order.", "Ho is calculated as trivalent, with its 4f electrons held in the core, so their moment and levels are left out. Its PAW file is pslibrary's, regenerated with an added f projector that was set by agreement with VASP.", "The gap in r²SCAN is usually too narrow, but the 4f levels that are left out, above all Pr's and Tb's, can really lie inside a wide gap, and make the real one narrower still.", "Its values with spin–orbit coupling are our DFT code's without it, plus the changes that VASP finds in r²SCAN, since our DFT code can't add it with our PAW files that hold 4f electrons in the core."], "structure": {"cell": {"a": 5.092, "b": 5.421, "c": 5.284, "beta": 96.42}, "sites": [["Ho", "2e", 0, 0.2347, 0.25], ["Ta", "2f", 0.5, 0.6968, 0.25], ["O", "4g", 0.2502, 0.0811, 0.5975], ["O", "4g", 0.2663, 0.4378, 0.9907]], "relaxed_in": "r²SCAN", "before_relaxation": {"source": "a calculated one from the Materials Project", "space_group": "P2/c", "cell": {"a": 5.097, "b": 5.436, "c": 5.288, "beta": 96.4}, "sites": [["Ho", "2e", 0, 0.2336, 0.25], ["Ta", "2f", 0.5, 0.6963, 0.25], ["O", "4g", 0.2498, 0.0815, 0.597], ["O", "4g", 0.2668, 0.4371, 0.9927]]}}, "values": {"formation_energy_eV_per_atom": -3.59, "energy_above_hull_meV_per_atom": 0, "band_gap_eV": 4.58, "gap_is_direct": false, "least_direct_gap_eV": 4.98, "density_g_per_cm3": 9.39, "volume_Å3_per_atom": 12.08, "magnetic_order_without_4f_moments": "none", "formation_energy_with_spin_orbit_eV_per_atom": -3.572, "band_gap_with_spin_orbit_eV": 4.53, "least_direct_gap_with_spin_orbit_eV": 4.91, "dimensions_of_bonding": 3, "is_polar": false, "nearest_neighbours_Å": {"Ta–O": 1.87, "Ho–O": 2.27}, "neighbours": {"Ho": "8 O at 2.27 to 2.49 Å", "Ta": "6 O (2 at 1.87, 2 at 1.98 and 2 at 2.21 Å)", "O1": "1 Ta at 1.87 Å and 2 Ho at 2.27 and 2.33 Å", "O2": "2 Ta at 1.98 and 2.21 Å and 2 Ho at 2.31 and 2.49 Å"}, "shortest_distances_of_other_pairs_Å": {"Ta–Ta": 3.4, "Ho–Ta": 3.48, "Ho–Ho": 3.67}, "lowest_mixture_of_other_formulas": [{"formula": "HoTa3O9", "space_group": "P2_1/m", "share_of_atoms": 0.542, "formation_energy_eV_per_atom": -3.321, "structure_is_from": "the Materials Project"}, {"formula": "Ho3TaO7", "space_group": "P-1", "share_of_atoms": 0.458, "formation_energy_eV_per_atom": -3.757, "structure_is_by_analogy": true}], "energy_above_that_mixture_meV_per_atom": -69}, "measured": ["The measured effective moment of the f ion is 10.66 μB, fitted from 50 to 300 K, from a Curie–Weiss fit, on a polycrystal (Kelly et al., arXiv:2603.09525, 2026)."], "notes_on_the_results": {"notes": ["The formation energy is relative to hcp Ho (with weak ferromagnetic 5d moments in r²SCAN; another order or stacking of that metal may lie slightly lower), bcc Ta and O₂ molecules.", "Another structure of this formula, one from the Materials Project in space group C2/c, lies 4 meV per atom above the crystal, which counts as a tie, and has nearly the same volume.", "The relaxed crystal is itself among the listed phases, one from the Materials Project, and the Materials Project or the COD lists a sample in its space group.", "Formation energies here have false steps from one lanthanide to the next. In our tests against measurement, and relative to La₂O₃, the sesquioxides in plain r²SCAN are bound too weakly by 0.4 eV for each Pr, 0.25 for Nd and 0.1 for Sm, and too strongly for Tb to Tm. The steps are smaller in alloys. The energy above the hull mostly cancels these steps. These calculations overstate the lanthanides' contraction. In our r²SCAN tests against measured cells, insulators' volumes were typically 2% too large with Pr or Nd and 1 to 2% too small with Dy to Tm, against 0.5% too large with Y, La or Lu.", "No moments survive from a start with parallel spins.", "The band gap is indirect, from Γ to a point near k = (0.34, 0.5, 0.35). The least direct gap lies at a point near k = (0, 0.07, 0). Here k is in the reciprocal axes of the conventional cell.", "In VASP's r²SCAN, the gap with spin–orbit coupling is 4.52 eV, against 4.58 eV without it."]}, "run_times": {"relaxation_and_ground_state": ["The learned potential PET-OMat, first guess at the structure, which DFT may not use (12 atoms): 8 s on 4 vCPUs (AMD EPYC).", "Our DFT code, r²SCAN single point, 2 runs (12 atoms): 12 s (72 k-points, spin-polarised) and 17 s (280 k-points) on 4 vCPUs (AMD EPYC).", "Our DFT code, r²SCAN relaxation (12 atoms, 72 k-points, 7 steps): 13 s on 4 vCPUs (AMD EPYC).", "Our DFT code, r²SCAN single point with band energies (12 atoms, 72 k-points, bands at 148 k-points): 7 s on 16 vCPUs (Intel Xeon).", "Our DFT code, r²SCAN single point with band energies, 2 runs (12 atoms, 72 k-points): 9 s (bands at 44 k-points) and 9 s (bands at 39 k-points) on 4 vCPUs (AMD EPYC)."]}}